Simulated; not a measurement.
{"formula": "Gd2CuGa3", "space_group": "P3m1", "property": "plasma frequency and Fermi velocity", "method": {"name": "r²SCAN", "program": "The DFT code and BoltzTraP2 26.3.1", "known_error": "In our tests on 28 metals, its plasma frequencies missed the measured ones by 13% in the median and were mostly too high, most of all in the magnets Fe and FeSn, at 1.7 and 2.6 times the measured."}, "notes": ["BoltzTraP2 interpolated the bands from 615 irreducible k-points. The sums over the Fermi surface are at 300 K, without spin–orbit coupling, averaged over magnetic domains. The plasma frequency is Drude's, unscreened. All electrons are taken to have one mean free path λ, which isn't calculated. Correlations that make electrons heavier are left out.", "These are the figures of the magnetic order that is given, and can change much with that order.", "The remaining notes are on the crystal's structure and ground state.", "r²SCAN can choose the wrong magnetic order in a metal."], "caution": "The crystal's structure or ground state is in some doubt; see the notes after the results.", "values": {"plasma_frequency_eV": 1.81, "rms_fermi_velocity_1e5_m_per_s": 3.99, "resistivity_times_mean_free_path_1e-16_ohm_m2": 64.6, "lowest_plasma_frequency_eV": 1.09, "highest_plasma_frequency_eV": 2.08, "resistivity_times_mean_free_path_along_best_axis_1e-16_ohm_m2": 50.9, "resistivity_times_mean_free_path_along_worst_axis_1e-16_ohm_m2": 139}, "structure": {"cell": {"a": 4.359, "c": 7.366}, "sites": [["Gd", "1a", 0, 0, 0], ["Gd", "1a", 0, 0, 0.4685], ["Cu", "1b", "1/3", "2/3", 0.2031], ["Ga", "1b", "1/3", "2/3", 0.7762], ["Ga", "1c", "2/3", "1/3", 0.2508], ["Ga", "1c", "2/3", "1/3", 0.6901]], "relaxed_in": "r²SCAN", "starting_structure": "a calculated one, made by putting other elements into a structure from the Materials Project or the Crystallography Open Database and relaxing it with the learned potential PET-OMat"}, "ground_state": {"method": "r²SCAN", "program": "dft", "energy_above_hull_meV_per_atom": 6, "magnetic_order": "antiferromagnetic"}, "notes_on_the_results": {"notes": ["The plasma frequency is 2.08 eV in the ab plane and 1.09 along c, with a root mean square of 1.81. On their own k-mesh, these sums have 0.16 states per eV and atom at the Fermi level.", "The resistivity times λ is 50.9 × 10⁻¹⁶ Ω m² in the ab plane and 139 along c, with a harmonic mean of 64.6.", "The remaining notes are on the crystal's structure and ground state.", "Another structure of this formula, one built by analogy with a form of Ho₂NiGa₃, in space group Cm, lies 6 meV per atom below the crystal."]}, "run_times": {"this_property": ["r²SCAN single point with band energies, 6 runs (12 atoms, 486 k-points, spin-polarised): from 1.9 min (bands at 91 k-points) to 3.0 min (bands at 320 k-points) on 16 vCPUs (Intel Xeon), summing to 14 min.", "BoltzTraP2, band interpolation and Boltzmann transport, 3 runs (12 atoms, 12 bands): from 3 s (250 irreducible k-points) to 4 s (615 irreducible k-points) on 4 vCPUs (AMD EPYC), summing to 11 s.", "Together these used 3.7 vCPU-hours."]}}